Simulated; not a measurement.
{"material": "AlN with Mg on 16.7% of the cation sites and Ta on 8.33% of the cation sites, as a (0001) film at -2% biaxial strain", "series": ["AlN with 8 Mg on cation sites and 4 Ta on cation sites, in a cell of 48 formula units, as a film: the strain changes", "AlN with 2n Mg on cation sites and n Ta on cation sites, in a cell of 48 formula units, as a film at -2% strain: the number n changes"], "method": "Plane-wave PAW DFT in our DFT code, with static nuclei, in a neutral periodic cell of 48 formula units, Al36Mg8Ta4N48. Structures were searched with the learned potential PET-MAD, which also proposed the steps, and relaxed on r²SCAN+rVV10's forces at the k-point (¼, ¼, ¼). Values in r²SCAN, PBEsol and LDA are each relaxed again in that functional, on its own lattice, and HSE06's are single points on the r²SCAN+rVV10 structures. Energies, gaps and charges are taken on four k-points that include Γ, after a search for lower electronic states, which also tries spin in the main method, and in the others if the gap is narrow. A gap is between the last filled and the first empty level there, a defect's included. The smooth cutoff is centred at 570 eV, or 510 eV in HSE06. The film is a bulk cell with no surfaces, whose plane is held at this strain from the same composition's stress-free wurtzite phase (positive is tensile). Its height is free. The cations are in one fixed quasi-random arrangement. Coordinations are Hoppe's effective ones, with their weighted bond lengths. The dopants' and vacancies' sites aren't searched again in the reversed state, so it can differ in energy. Uniform reversal is a climbing elastic band on which the columns of atoms along c are held in step. The atoms are otherwise free. A barrier is its top over the starting state. That top wasn't tested for a second unstable direction, so a lower way may lie beside it. The polarisation is half the charge that a reversal moves along c, by Berry phases. Those phases, and the images' and the reversed state's energies, are at (¼, ¼, ¼). The steepest slope is the field along c at which the band's own path would run downhill throughout. Nothing is relaxed in a field, so it only estimates the intrinsic coercive field. Real films switch by nuclei and moving walls, at lower fields. The free path holds no atoms, and its barrier depends on the cell's size. It was searched with PET-MAD, on which its way between the saddles rests. The other methods have only the saddle that is highest in the main one.", "known_errors": ["The checks against measurements give mean differences, for r²SCAN+rVV10 unless another method is named. Our marks were set beforehand. A value's is in brackets, and changes between compositions or stresses have to be within 50% of their size, with 80% going the right way.", "The polarisation, against the remanent one of AlScN, AlBN, AlYN, AlGdN, GaScN and ZnMgO films: 7% off on 15 values (mark 10%); the changes are 37% off; 6 of 6 go the right way. This met our marks.", "The steepest slope of a uniform reversal's energy against its polarisation, in stress-free cells, against alloy films' coercive fields: 4.0 times as large on 9 values (mark 50%). This missed our marks. In clamped AlScN it's 6 times. Films switch by nuclei and moving walls.", "That slope's relative changes, against those of coercive fields: the changes are 39% off; 12 of 14 go the right way. This met our marks.", "Barriers have no measured values. Other dopants weren't checked, nor the effects of vacancies.", "VASP's r²SCAN+rVV10 differs by 1% on 6 barriers (of 228 meV per formula unit on average).", "In undoped crystals, on 24 barriers (of 409 meV per formula unit on average), the differences from the RPA are 3% for r²SCAN+rVV10, 4% for r²SCAN, 8% for PBEsol, 4% for LDA and 2% for HSE06.", "The free path is searched twice, the second time harder, and the lower sound one is kept. ", "Our DFT code warns that the Berry phases' mesh is coarse, but 2×2×4 k-points changed 7 polarisations by 0.2% at most.", "Another quasi-random arrangement of the dopants changed 12 uniform barriers by 4% on average, and 19 meV per formula unit at most."], "starting_state": {"r²SCAN+rVV10": {"a_A": 3.116, "c_A": 5.098, "c_over_a": 1.636, "mean_u": 0.3778, "least_and_most_buckling_of_a_column_A": [0.45, 0.73], "volume_per_cation_site_A3": 21.44, "by_element": {"Al": {"coordination": 3.9, "bond_A": 1.878, "bader_charge_e": 2.5}, "Mg": {"coordination": 3.9, "bond_A": 2.023, "bader_charge_e": 1.69}, "Ta": {"coordination": 3.9, "bond_A": 1.932, "bader_charge_e": 2.5}, "N": {"coordination": 3.9, "bond_A": 1.9, "bader_charge_e": -2.36}}, "mean_stress_in_the_plane_GPa": -8.4}, "gap_eV": {"r²SCAN+rVV10": 2.12, "HSE06": 2.95}}, "uniform_reversal": {"by the layered hexagonal structure": {"motion": "Each buckled layer flattens, and buckles the other way.", "barrier_meV_per_formula_unit": {"r²SCAN+rVV10": 476.2, "r²SCAN": 480.4, "PBEsol": 438.2, "LDA": 444.3, "HSE06": 474.6}, "polarisation_uC_per_cm2": {"r²SCAN+rVV10": 137.5, "r²SCAN": 137.2, "PBEsol": 136.6, "LDA": 138.7}, "steepest_slope_as_a_field_there_and_back_MV_per_cm": {"r²SCAN+rVV10": [39.8, 38.3], "r²SCAN": [39.9, 38.5], "PBEsol": [36.8, 35.3], "LDA": [38.2, 36.4]}, "reversed_state's_energy_meV_per_formula_unit": {"r²SCAN+rVV10": 6.5, "r²SCAN": 6.5, "PBEsol": 6.3, "LDA": 6.3}, "r²SCAN+rVV10": {"anions'_mean_travel_against_the_cations_A": 1.247, "effective_charge_of_an_anion_over_that_travel_e": -2.95, "images": {"charge_switched_uC_per_cm2": [0.0, 6.9, 18.9, 38.6, 67.1, 100.9, 136.0, 173.4, 207.8, 236.4, 256.2, 268.1, 274.9], "energy_meV_per_formula_unit": [0.0, 20.1, 82.3, 185.4, 319.5, 433.6, 475.7, 428.8, 313.6, 184.4, 85.2, 25.8, 6.5], "largest_force_left_eV_per_A": 0.06}}, "top": {"r²SCAN+rVV10": {"a_A": 3.116, "c_A": 4.551, "c_over_a": 1.46, "mean_u": 0.4992, "least_and_most_buckling_of_a_column_A": [0.0, 0.01], "volume_per_cation_site_A3": 19.13, "by_element": {"Al": {"coordination": 3.3, "bond_A": 1.793, "bader_charge_e": 2.52}, "Mg": {"coordination": 3.7, "bond_A": 1.928, "bader_charge_e": 1.69}, "Ta": {"coordination": 3.8, "bond_A": 1.913, "bader_charge_e": 2.52}, "N": {"coordination": 3.4, "bond_A": 1.821, "bader_charge_e": -2.38}}, "mean_stress_in_the_plane_GPa": -44.5}, "gap_eV": {"r²SCAN+rVV10": 0.78, "HSE06": 1.5}}}}, "lowest_free_path_found": {"search": "PET-MAD relaxed 10 paths, towards 1 reversed state. The one that was kept, by its r²SCAN+rVV10 top, began as the route by the layered hexagonal structure, taken by single columns. It has 21 high summits in PET-MAD, of which r²SCAN+rVV10 refined 2.", "barrier_meV_per_formula_unit": {"r²SCAN+rVV10": 89.8, "r²SCAN": 86.0, "PBEsol": 87.4, "LDA": 90.7, "HSE06": 86.5}, "r²SCAN+rVV10": {"barrier_eV_per_cell": 4.31, "barrier_over_the_lowest_uniform_one": 0.19, "columns_at_the_top": {"under a fifth of the way": 10, "on their way": 1, "over four fifths of the way": 13}}, "top": {"r²SCAN+rVV10": {"a_A": 3.116, "c_A": 5.184, "c_over_a": 1.664, "mean_u": 0.5185, "least_and_most_buckling_of_a_column_A": [-0.74, 0.77], "volume_per_cation_site_A3": 21.8, "by_element": {"Al": {"coordination": 3.9, "bond_A": 1.868, "bader_charge_e": 2.5}, "Mg": {"coordination": 3.8, "bond_A": 2.011, "bader_charge_e": 1.69}, "Ta": {"coordination": 4.0, "bond_A": 1.931, "bader_charge_e": 2.5}, "N": {"coordination": 3.8, "bond_A": 1.891, "bader_charge_e": -2.37}}, "mean_stress_in_the_plane_GPa": -9.6}, "gap_eV": {"r²SCAN+rVV10": 2.14, "HSE06": 2.91}}}, "changes": {"from": "AlN with Mg on 16.7% of the cation sites and Ta on 8.33% of the cation sites, as a (0001) film at 0% biaxial strain", "the barrier to uniform reversal by the layered hexagonal structure, in meV per formula unit": {"r²SCAN+rVV10": 159.2, "r²SCAN": 155.7, "PBEsol": 155.6, "LDA": 162.4, "HSE06": 156.6, "methods_agree_on_the_sign": "yes"}, "the barrier on the lowest free path found, in meV per formula unit": {"r²SCAN+rVV10": 7.9, "r²SCAN": 7.2, "PBEsol": 7.9, "LDA": 8.5, "HSE06": 7.2, "methods_agree_on_the_sign": "yes"}, "the polarisation that reverses by the layered hexagonal structure, in μC/cm²": {"r²SCAN+rVV10": 10.2, "r²SCAN": 10.0, "PBEsol": 10.5, "LDA": 10.9, "methods_agree_on_the_sign": "yes"}}, "r²SCAN+rVV10_structure_at_the_top_by_the_layered_hexagonal_structure": {"cell_A": [[9.349, 0.0, 0.0], [0.0, 10.795, 0.0], [0.0, 0.0, 9.101]], "fractional_positions": {"Al": "0.9978 0.0089 0.9718; 0.1591 0.2546 0.9785; 0.9969 0.1657 0.2275; 0.1621 0.4116 0.2428; 0.9986 0.9991 0.4676; 0.1616 0.2457 0.4592; 0.9899 0.1689 0.7102; 0.1529 0.4152 0.6930; 0.0000 0.4943 0.9802; 0.0015 0.6661 0.1974; 0.1651 0.9249 0.1954; 0.9940 0.5037 0.4574; 0.1566 0.7562 0.4706; 0.9951 0.6615 0.7410; 0.1604 0.9214 0.7446; 0.3318 0.1671 0.2133; 0.5042 0.4080 0.2243; 0.5060 0.2447 0.4605; 0.3326 0.4892 0.9662; 0.5041 0.7459 0.9582; 0.5005 0.9271 0.2055; 0.5047 0.7563 0.4830; 0.5074 0.9207 0.7339; 0.8349 0.2542 0.9857; 0.6669 0.1618 0.1949; 0.6701 0.0011 0.4714; 0.8265 0.2492 0.4542; 0.6749 0.1638 0.7472; 0.8379 0.4137 0.7174; 0.6694 0.4994 0.9472; 0.8350 0.7521 0.9544; 0.8367 0.9222 0.2085; 0.6706 0.4975 0.4922; 0.8407 0.7554 0.4881; 0.6764 0.6683 0.7176; 0.8369 0.9225 0.7320", "Mg": "0.1638 0.7512 0.9690; 0.3354 0.0025 0.9767; 0.4999 0.2537 0.9776; 0.3335 0.9982 0.4594; 0.5050 0.4111 0.7156; 0.3367 0.4905 0.4730; 0.6700 0.9965 0.9696; 0.8346 0.4158 0.2216", "Ta": "0.3302 0.1646 0.7226; 0.3290 0.6623 0.2227; 0.3289 0.6648 0.7177; 0.6733 0.6698 0.2251", "N": "0.0009 0.0024 0.2175; 0.1652 0.2475 0.2244; 0.9950 0.1656 0.4655; 0.1539 0.4124 0.4654; 0.9996 0.0054 0.7206; 0.1525 0.2539 0.7127; 0.9978 0.1725 0.9712; 0.1654 0.4175 0.9694; 0.0101 0.5059 0.2193; 0.1618 0.7562 0.2174; 0.9991 0.6672 0.4691; 0.1571 0.9146 0.4716; 0.9978 0.5019 0.7173; 0.1561 0.7524 0.7212; 0.9907 0.6593 0.9684; 0.1571 0.9227 0.9673; 0.3325 0.0027 0.2159; 0.4991 0.2431 0.2223; 0.3316 0.1767 0.4823; 0.5147 0.4110 0.4583; 0.3339 0.9883 0.7192; 0.5084 0.2381 0.7150; 0.3205 0.1758 0.9526; 0.5040 0.4284 0.9808; 0.3322 0.4889 0.2214; 0.4959 0.7594 0.2213; 0.3323 0.6748 0.4711; 0.5108 0.9140 0.4730; 0.3213 0.4938 0.7178; 0.5102 0.7493 0.7193; 0.3407 0.6581 0.9685; 0.5000 0.9042 0.9657; 0.6689 0.9968 0.2209; 0.8311 0.2424 0.2216; 0.6678 0.1634 0.4695; 0.8338 0.4167 0.4724; 0.6716 0.9996 0.7195; 0.8304 0.2520 0.7166; 0.6756 0.1701 0.9722; 0.8330 0.4185 0.9657; 0.6597 0.5032 0.2197; 0.8466 0.7555 0.2208; 0.6702 0.6682 0.4651; 0.8344 0.9165 0.4686; 0.6766 0.5072 0.7190; 0.8363 0.7541 0.7217; 0.6705 0.6672 0.9772; 0.8458 0.9116 0.9709"}}, "run_times": ["one route's r²SCAN+rVV10 relaxations and elastic bands in our DFT code, with starts and steps from PET-MAD (96 atoms): 993 s on 8 vCPUs (Intel Xeon).", "a search for paths with PET-MAD, and its r²SCAN+rVV10 saddles in our DFT code, 2 runs (96 atoms): 3,149 to 6,028 s each on 16 vCPUs (AMD EPYC).", "r²SCAN+rVV10 single points in our DFT code, with a search for lower electronic states and Bader charges (96 atoms): 858 s on 8 vCPUs (Intel Xeon).", "the phases, bands and saddle relaxed again in r²SCAN, in our DFT code, with steps from PET-MAD (96 atoms): 410 s on 8 vCPUs (AMD EPYC).", "r²SCAN single points in our DFT code, with a search for lower electronic states (96 atoms): 338 s on 8 vCPUs (Intel Xeon).", "the phases, bands and saddle relaxed again in PBEsol, in our DFT code, with steps from PET-MAD (96 atoms): 289 s on 8 vCPUs (AMD EPYC).", "PBEsol single points in our DFT code, with a search for lower electronic states (96 atoms): 562 s on 8 vCPUs (Intel Xeon).", "the phases, bands and saddle relaxed again in LDA, in our DFT code, with steps from PET-MAD (96 atoms): 357 s on 8 vCPUs (AMD EPYC).", "LDA single points in our DFT code, with a search for lower electronic states (96 atoms): 167 s on 8 vCPUs (AMD EPYC 9755).", "HSE06 single points in our DFT code, with a search for lower electronic states (96 atoms): 53 s on one H100.", "r²SCAN+rVV10 single points in our DFT code, with a search for lower electronic states and Berry phases (96 atoms): 582 s on 8 vCPUs (Intel Xeon).", "r²SCAN single points in our DFT code, with a search for lower electronic states and Berry phases (96 atoms): 379 s on 8 vCPUs (AMD EPYC 9755).", "PBEsol single points in our DFT code, with a search for lower electronic states and Berry phases (96 atoms): 189 s on 8 vCPUs (AMD EPYC).", "LDA single points in our DFT code, with a search for lower electronic states and Berry phases (96 atoms): 176 s on 8 vCPUs (Intel Xeon)."]}